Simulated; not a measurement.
{"formula": "CuZn", "space_group": "Pm-3m", "property": "the elastic constants, and the bulk, shear and Young's moduli", "method": {"name": "small strains, starting from the crystal as relaxed in RPBE", "program": "our DFT code", "run_in": "RPBE", "as_run": ["Our DFT code strained the relaxed crystal, in RPBE."], "in_general": "The cell is strained slightly along each independent direction, its atoms are relaxed, and the elastic constants are read from the stresses, in the ground state's own method and magnetic order. The moduli are Hill's means for a dense polycrystal at 0 K. They say how a perfect crystal gives at first, and nothing of when it yields or breaks. Our DFT code, VASP or ABINIT gives the forces and stresses, and our own scripts fit the constants to them. Outside our DFT code they also relax the atoms, and they correct VASP's stress for its cutoff."}, "notes": ["Our DFT code strained the relaxed crystal, in RPBE."], "caution": "Some of these results are doubtful; see the notes after them.", "values": {"bulk_modulus_in_GPa": 102, "shear_modulus_in_GPa": 30, "Young's_modulus_in_GPa": 83}, "structure": {"cell": {"a": 3.001}, "sites": [["Cu", "1a", 0, 0, 0], ["Zn", "1b", 0.5, 0.5, 0.5]], "relaxed_in": "RPBE", "starting_structure": "a measured one from the Crystallography Open Database"}, "notes_on_the_results": {"notes": ["Elastic constants in GPa (atoms relaxed under strains of about 2%): C₁₁ = 108, C₁₂ = 98.3, C₄₄ = 79.4.", "A polycrystal, by Hill's mean: bulk modulus 102 GPa, shear modulus 30.4 GPa, Young's modulus 83.0 GPa, Poisson's ratio 0.36. The crystal is so anisotropic that the mean is only a rough guide, since Reuss's and Voigt's bounds put the shear modulus between 11.3 and 49.6 GPa."]}, "run_times": {"this_calculation": ["Our DFT code, RPBE relaxation in a fixed cell for the elastic constants, 2 runs (2 atoms, 27×27×27 k-mesh, 1 step): 4 to 6 s each on 16 vCPUs (AMD EPYC)."]}}